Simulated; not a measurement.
{"formula": "La6Rh3P", "space_group": "P2_1/m", "property": "electric field gradients and quadrupole couplings", "method": {"name": "r²SCAN", "program": "dft", "known_error": "In our tests on 74 crystals, 83 quadrupole couplings of various elements lay typically 10% from the measured ones, and within 25% four times in five, though small ones can be far off."}, "notes": ["The gradients are for atoms at rest. Vzz is the tensor's principal value of largest size. A coupling is the size of eQVzz/h, for the isotope's tabulated quadrupole moment Q (Stone, IAEA, INDC(NDS)-0833, 2021). A site's number counts its element's sites in the structure's order."], "caution": "Some of these results are doubtful; see the notes after them.", "structure": {"cell": {"a": 12.047, "b": 4.195, "c": 12.087, "beta": 109.03}, "sites": [["La", "2e", 0.042, 0.25, 0.3959], ["La", "2e", 0.1033, 0.25, 0.9375], ["La", "2e", 0.3817, 0.25, 0.5422], ["La", "2e", 0.579, 0.25, 0.9031], ["La", "2e", 0.709, 0.25, 0.2411], ["La", "2e", 0.7673, 0.25, 0.7373], ["Rh", "2e", 0.0576, 0.25, 0.1655], ["Rh", "2e", 0.346, 0.25, 0.915], ["Rh", "2e", 0.8067, 0.25, 0.5067], ["P", "2e", 0.4493, 0.25, 0.3113]], "relaxed_in": "r²SCAN", "starting_structure": "a guess, made by putting other elements into a known structure and scaling its cell"}, "values": {"sites": {"La1": {"Vzz_1e21_V_per_m2": -3.74, "asymmetry": 0.86, "Vzz_axis": "at 80° to its shortest bond (to Rh)", "isotope": "139La", "quadrupole_coupling_size_MHz": 18.6, "highest_NQR_line_MHz": 3.67}, "La2": {"Vzz_1e21_V_per_m2": 4.38, "asymmetry": 0.05, "Vzz_axis": "along b", "isotope": "139La", "quadrupole_coupling_size_MHz": 21.8, "highest_NQR_line_MHz": 4.67}, "La3": {"Vzz_1e21_V_per_m2": 12.2, "asymmetry": 0.06, "Vzz_axis": "towards a neighbouring P", "isotope": "139La", "quadrupole_coupling_size_MHz": 60.6, "highest_NQR_line_MHz": 13.0}, "La4": {"Vzz_1e21_V_per_m2": 14.4, "asymmetry": 0.08, "Vzz_axis": "along a (towards a neighbouring Rh)", "isotope": "139La", "quadrupole_coupling_size_MHz": 71.8, "highest_NQR_line_MHz": 15.4}, "La5": {"Vzz_1e21_V_per_m2": -4.31, "asymmetry": 0.36, "Vzz_axis": "towards a neighbouring Rh", "isotope": "139La", "quadrupole_coupling_size_MHz": 21.5, "highest_NQR_line_MHz": 4.54}, "La6": {"Vzz_1e21_V_per_m2": 13.7, "asymmetry": 0.07, "Vzz_axis": "towards a neighbouring Rh", "isotope": "139La", "quadrupole_coupling_size_MHz": 68.2, "highest_NQR_line_MHz": 14.6}, "Rh1": {"Vzz_1e21_V_per_m2": -6.0, "asymmetry": 0.23}, "Rh2": {"Vzz_1e21_V_per_m2": 6.92, "asymmetry": 0.66}, "Rh3": {"Vzz_1e21_V_per_m2": -10.8, "asymmetry": 0.09}, "P": {"Vzz_1e21_V_per_m2": 1.46, "asymmetry": 0.02}}}, "ground_state": {"method": "r²SCAN", "program": "dft", "energy_above_hull_meV_per_atom": 62, "magnetic_order": "none"}, "notes_on_the_results": {"notes": ["At Rh1, Rh2, Rh3 and P, a coarser mesh of k-points may change the gradient by up to a quarter, or by 0.04 × 10²¹ V/m² where it is small.", "Where the asymmetry is near 1, Vzz's sign and axis say little."]}, "run_times": {"this_property": ["r²SCAN single point with electric field gradients, 2 runs (20 atoms): 32 s (360 k-points) and 36 s (144 k-points) on 16 vCPUs."]}}